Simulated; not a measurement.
{"formula": "BaAg2Zn5", "space_group": "Immm", "property": "orbital make-up of the electronic states", "method": {"name": "r²SCAN, with Löwdin's projections of the states", "program": "our DFT code", "known_error": "In our tests on 61 crystals, our DFT code and VASP agreed within 0.05 eV on a centre and 1 point on a share nine times in ten, but another choice of orbitals often changes a share by 10 to 60% of itself, and typically moves a centre by 0.1 eV, or by 0.3 for an early metal's d and 0.7 for a metal's p."}, "notes": ["Our DFT code projects the states on free atoms' orbitals, made orthogonal by Löwdin's method, and our own script averages over energy, so counts and shares are approximate.", "A shell's centre is the mean energy of the middle 80% of its filled states, over all its element's atoms, and its marks are the means around their 10% and 90% points. Its count includes its share of the bonds, so a formally empty shell has one too.", "In our tests against measurement (in arXiv:1505.05245 and arXiv:2007.11150), r²SCAN put the d states of Zn and Cd 1.6 to 3.2 eV too high.", "Energies are from the Fermi level, and states are counted down to −12 eV, or −17 for Ba 5p and Zn 3d. A shell may have gaps between its marks, so its centre is a mean and needn't be a level. Weight in a distant band can pull a mark far out, and the centre too.", "Densities of states are of both spins, and are converged to about 5%, except beside narrow peaks and in dips. Those at the Fermi level are averaged over about 0.1 eV, so beside a steep edge they take in its tail.", "The empty d shell of Ba is projected on for the shares, and not for the counts.", "The d shell of Ba is wide enough to take in part of the neighbours' states, so its weight at the Fermi level can be too high.", "These states are calculated without spin–orbit coupling, which would split Ba 5p."], "caution": "Some of these results are doubtful; see the notes after them.", "values": {"filled_shells": {"Ba 5p": {"electrons_per_atom": 6.0, "centre_eV": -13.5, "lower_mark_eV": -13.6, "upper_mark_eV": -13.2}, "Ag 4d": {"electrons_per_atom": 9.9, "centre_eV": -5.2, "lower_mark_eV": -6.3, "upper_mark_eV": -4.5}, "Zn 3d": {"electrons_per_atom": 10.0, "centre_eV": -7.41, "lower_mark_eV": -7.9, "upper_mark_eV": -6.9}}, "states_at_the_fermi_level_per_eV_per_atom": 0.47, "mean_states_per_eV_per_atom_in_ranges_from_the_fermi_level": {"−1.5 to 0 eV": 0.37, "−0.3 to 0 eV": 0.48, "0 to 0.3 eV": 0.45, "0 to 1.5 eV": 0.35}, "shares_at_the_fermi_level_percent": {"Ba 5d": 28, "Ag 4d": 2, "Zn 3d": 1, "the rest": 69}, "states_at_the_fermi_level_per_eV_per_atom_of_its_element": {"Ba 5d": 1.05, "Ag 4d": 0.038, "Zn 3d": 0.005}}, "structure": {"cell": {"a": 4.331, "b": 7.248, "c": 10.314}, "sites": [["Ba", "2a", 0, 0, 0], ["Ag", "4j", 0.5, 0, 0.2549], ["Zn", "2d", 0.5, 0, 0.5], ["Zn", "8l", 0, 0.1772, 0.3647]], "relaxed_in": "r²SCAN", "starting_structure": "a calculated one from the Alexandria database"}, "ground_state": {"method": "r²SCAN", "program": "our DFT code", "energy_above_hull_meV_per_atom": 127, "magnetic_order": "none"}, "notes_on_the_results": {"notes": ["Within 1.5 eV of the Fermi level the density of states, per eV and atom and averaged over about 0.1 eV, is highest (0.49) at −0.20 eV. Within 1.5 eV of the Fermi level it is lowest (0.26) at +1.25 eV.", "The rest of the states lies in shells that aren't named, such as most elements' outer s, or in no orbital, as between the atoms. At the Fermi level it is so large that the named shells are a poor description. Most metals' empty p shells aren't projected on, so their neighbours' counts and shares take in part of that weight."]}, "run_times": {"this_property": ["Our DFT code, r²SCAN single point with density of states, 2 runs (8 atoms, 10×10×10 k-mesh, 18×18×18 k-mesh for the density of states): 35 to 78 s each on 16 vCPUs.", "Of these, the runs added for the analysis of the shells (methods run: r²SCAN) used 21 vCPU-minutes.", "Of these, the runs added for the analysis of the Fermi level (methods run: r²SCAN) used 9.3 vCPU-minutes.", "A calculation may also rest on runs that weren't added for it."]}}